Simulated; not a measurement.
{"formula": "K3ReTeO8", "space_group": "R3m", "property": "effective masses", "method": {"name": "r²SCAN without spin–orbit coupling or phonons, as the bare bands' conductivity masses, averaged over each edge's carriers at 300 K", "program": "The DFT code and BoltzTraP2 26.3.1"}, "notes": ["A carrier's mass is the harmonic mean over directions.", "The distance to the next band is the least at one k-point, among the states within 0.1 eV of the edge.", "Spin–orbit coupling on its heavy atoms can change the masses markedly.", "Values are capped at 50 mₑ. A heavier mass is only rough, and the interpolation's noise can make it far too light.", "Coordinates of k are in the reciprocal axes of the conventional cell.", "The remaining notes are on the crystal's structure and ground state.", "The gap in r²SCAN is typically 20 to 30% too narrow, by our tests."], "caution": "Some of these results are doubtful; see the notes after them.", "values": {"electron_mass_mₑ": 26, "electron_masses_by_direction_mₑ": {"in the ab plane": 19, "along c": "over 50"}, "electron_density_of_states_mass_mₑ": 29, "effective_density_of_conduction_states_at_300_K_per_cm3": 3.9e+21, "conduction_bottom_at": "near k = (0.33, 0, 1.33)", "distance_to_the_next_conduction_band_eV": 0.0, "hole_mass_mₑ": 3.7, "hole_masses_by_direction_mₑ": {"in the ab plane": 2.5, "along c": "over 50"}, "hole_density_of_states_mass_mₑ": 5.5, "effective_density_of_valence_states_at_300_K_per_cm3": 3.2e+20, "valence_top_at": "Γ", "distance_to_the_next_valence_band_eV": 0.09}, "structure": {"cell": {"a": 6.074, "c": 21.297}, "sites": [["K", "3a", 0, 0, 0], ["K", "3a", 0, 0, 0.1884], ["K", "3a", 0, 0, 0.3922], ["Re", "3a", 0, 0, 0.5975], ["Te", "3a", 0, 0, 0.7897], ["O", "3a", 0, 0, 0.5165], ["O", "3a", 0, 0, 0.8754], ["O", "9b", 0.1623, 0.8377, 0.7602], ["O", "9b", 0.1781, 0.8219, 0.2911]], "relaxed_in": "r²SCAN", "starting_structure": "a calculated one, made by putting other elements into a structure from the Materials Project or the Crystallography Open Database and relaxing it with the learned potential PET-OMat"}, "ground_state": {"method": "r²SCAN", "program": "dft", "energy_above_hull_meV_per_atom": 21, "magnetic_order": "none"}, "notes_on_the_results": {"notes": ["Electrons, whose edge lies at a point near k = (0.33, 0, 1.33): 19.2 mₑ in the ab plane and 88 along c, with a harmonic mean of 26.0. Their density-of-states mass, with all bands and valleys, is 28.8 mₑ. At the edge's own wavevector, the next band lies 0.14 eV higher. Among the states within 0.1 eV of the edge, that vertical distance falls to zero.", "Holes, whose edge lies at Γ: 2.46 mₑ in the ab plane and 870 along c, with a harmonic mean of 3.68. Their density-of-states mass, with all bands and valleys, is 5.49 mₑ. At the edge's own wavevector, the next band lies 0.21 eV lower. Among the states within 0.1 eV of the edge, that vertical distance falls to about 0.09 eV."], "on_the_method": {"known_error": "We have no test on bands as narrow as its electrons' and holes', whose masses depend strongly on the functional, and whose real carriers often hop as small polarons."}}, "run_times": {"this_property": ["r²SCAN single point with band energies, 3 runs (13 atoms, 50 k-points): from 15 s (bands at 22 k-points) to 17 s (bands at 2 k-points) on 4 vCPUs (Intel Xeon), summing to 48 s.", "r²SCAN single point with band energies, 3 runs (13 atoms, 50 k-points): from 10 s to 20 s (both of those: bands at 320 k-points) on 16 vCPUs, summing to 48 s.", "BoltzTraP2, band interpolation and Boltzmann transport (13 atoms, 6 bands, 202 irreducible k-points): 6 s on 4 vCPUs (Intel Xeon).", "Together these used 16 vCPU-minutes."]}}